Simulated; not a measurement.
{"formula": "Mn2PdO6", "space_group": "P-31m", "property": "phonon spectrum", "method": {"name": "harmonic phonons by finite displacements in r²SCAN+U+rVV10", "program": "The DFT code for the forces and phonopy 4.13 for the interpolation, with our own scripts for the force constants and sums", "known_error": "In our tests of r²SCAN on magnetic insulators, mostly with a U, the highest optical frequency at Γ, without any longitudinal shift, was typically 1% from the measured one and at worst 35% (17 crystals), and the entropy, which lacks the spins' part, up to 22% too low (4)."}, "notes": ["The force constants are from frozen waves at 4 distinct wavevectors, on a superlattice that is at least 8 Å across.", "The LO–TO splitting is from Born charges and ε∞ found by perturbation theory with PBEsol+U, on the crystal as relaxed in PBEsol+U, with a U of 3.9 eV on Mn, so the longitudinal modes and the highest frequency are less sure than the rest.", "The optical frequencies at Γ are without the shift of the longitudinal modes.", "The sums over the modes are given whether or not the crystal survives to each temperature, and leave out anharmonicity, thermal expansion and the spins' part.", "An instability between the calculated wavevectors could be missed, as could a weak one to a uniform strain.", "The Debye temperature is that of a Debye spectrum with the same mean frequency, and can lie far from the usual one, which rests on the sound waves.", "The dispersion's lines are in the reciprocal axes of the conventional cell, and run from Γ up to the wave that doubles the primitive cell. A point with * is interpolated, which is least sure for the lowest branches, and can make a real mode imaginary. At ζ = 0 the longitudinal modes have their shift for that direction. On a superlattice under 10 Å across, a low mode with * can be off by half or more, as one was in our test of HfVGe.", "The remaining notes are on the crystal's structure and ground state.", "In our tests on oxides, the gap in r²SCAN with a U missed measured ones by 0.5 eV on average, and was about as often too wide as too narrow.", "r²SCAN+U+rVV10 can choose the wrong magnetic order, or give one to a crystal that really has none."], "caution": "Some of these results are doubtful; see the notes after them.", "values": {"has_imaginary_modes": false, "highest_frequency_cm-1": 666, "optical_frequencies_at_gamma_cm-1": [188, 205, 329, 329, 374, 374, 427, 462, 486, 486, 501, 501, 503, 503, 520, 520, 555, 562, 562, 582, 582, 588, 596, 602], "highest_longitudinal_frequency_at_gamma_cm-1": 666, "frequencies_at_zone_boundary_cm-1": {"A": [38, 38, 72, 207, 225, 330, 330, 374, 374, 438, 471, 473, 473, 491, 491, 509, 509, 521, 521, 544, 580, 580, 583, 592, 593, 593, 629], "M": [111, 113, 184, 206, 209, 227, 281, 301, 383, 447, 452, 482, 483, 496, 500, 528, 531, 534, 544, 547, 561, 562, 574, 592, 605, 640, 644], "L": [113, 125, 185, 208, 209, 224, 278, 295, 380, 440, 450, 481, 483, 489, 508, 531, 532, 532, 549, 558, 562, 564, 582, 595, 597, 614, 625]}, "dispersion_cm-1": {"(ζ, 0, 0)": {"ζ = 0": [0, 0, 0, 188, 205, 329, 332, 374, 374, 427, 462, 486, 489, 501, 503, 503, 520, 520, 555, 562, 562, 582, 582, 588, 596, 602, 666], "ζ = 1/4*": [44, 99, 149, 172, 198, 288, 291, 359, 375, 450, 455, 462, 481, 496, 517, 518, 520, 534, 548, 557, 560, 582, 582, 591, 595, 608, 662], "ζ = 1/2": [111, 113, 184, 206, 209, 227, 281, 301, 383, 447, 452, 482, 483, 496, 500, 528, 531, 534, 544, 547, 561, 562, 574, 592, 605, 640, 644]}, "(ζ, ζ, 0)": {"ζ = 0": [0, 0, 0, 188, 205, 329, 332, 374, 374, 427, 462, 486, 489, 501, 503, 503, 520, 520, 555, 562, 562, 582, 582, 588, 596, 602, 666], "ζ = 1/3*": [131, 153, 153, 202, 202, 212, 312, 312, 331, 452, 489, 489, 494, 494, 507, 513, 526, 527, 527, 545, 545, 557, 577, 577, 630, 642, 642], "ζ = 1/2": [111, 113, 184, 206, 209, 227, 281, 301, 383, 447, 452, 482, 483, 496, 500, 528, 531, 534, 544, 547, 561, 562, 574, 592, 605, 640, 644]}, "(0, 0, ζ)": {"ζ = 0": [0, 0, 0, 188, 205, 329, 329, 374, 374, 427, 462, 486, 486, 501, 501, 503, 503, 520, 520, 555, 562, 562, 582, 582, 588, 596, 616], "ζ = 1/4*": [27, 27, 51, 198, 215, 329, 329, 374, 374, 432, 466, 479, 479, 496, 496, 505, 505, 521, 521, 549, 572, 572, 586, 588, 588, 594, 623], "ζ = 1/2": [38, 38, 72, 207, 225, 330, 330, 374, 374, 438, 471, 473, 473, 491, 491, 509, 509, 521, 521, 544, 580, 580, 583, 592, 593, 593, 629]}}, "density_of_states": {"bin_width_cm-1": 40, "percent_of_modes": [0, 2, 3, 4, 6, 5, 3, 3, 3, 4, 0, 10, 14, 19, 14, 8, 2]}, "mean_frequency_cm-1": 434, "mean_frequency_by_element_cm-1": {"Mn": 328, "Pd": 267, "O": 497}, "debye_temperature_of_the_mean_frequency_K": 832, "widest_gap_cm-1": 44, "branch_groups": [{"branches": 9, "range_cm-1": [0, 383], "kinetic_energy_percent": {"Mn": 48, "Pd": 26, "O": 26}}, {"branches": 18, "range_cm-1": [427, 666], "kinetic_energy_percent": {"O": 87}}], "zero_point_energy_meV_per_atom": 80.6, "vibrational_free_energy_meV_per_atom": {"50 K": 81, "100 K": 80, "200 K": 74, "298 K": 63, "600 K": -4, "1000 K": -148}, "vibrational_entropy_J_per_K_mol_atoms": {"50 K": 0.7, "100 K": 2.6, "200 K": 8.1, "298 K": 14.0, "600 K": 28.2, "1000 K": 40.1}, "isochoric_heat_capacity_J_per_K_mol_atoms": {"50 K": 1.5, "100 K": 4.5, "200 K": 12.1, "298 K": 17.2, "600 K": 22.6, "1000 K": 24.0}, "isochoric_specific_heat_at_298_K_J_per_g_K": 0.496, "mean_on_site_force_constant_N_per_m": {"Mn": 430, "Pd": 627, "O": 247}, "rms_displacement_along_one_axis_at_298_K_Å": {"Mn": 0.068, "Pd": 0.064, "O": 0.077}, "rms_displacement_along_one_axis_at_0_K_Å": {"Mn": 0.036, "Pd": 0.03, "O": 0.051}, "rms_displacement_by_axis_at_298_K_Å": {"Mn": {"c": 0.089, "perpendicular to c": 0.054}, "Pd": {"c": 0.085, "perpendicular to c": 0.051}, "O": {"c": 0.09, "perpendicular to c": 0.069}}}, "structure": {"cell": {"a": 5.052, "c": 4.375}, "sites": [["Mn", "2c", "1/3", "2/3", 0], ["Pd", "1a", 0, 0, 0], ["O", "6k", 0.3462, 0, 0.2197]], "relaxed_in": "r²SCAN+U+rVV10 (U = 1.7 eV on Mn)", "starting_structure": "a calculated one from the Alexandria database"}, "ground_state": {"method": "r²SCAN+U+rVV10", "program": "dft", "energy_above_hull_meV_per_atom": 78, "magnetic_order": "antiferromagnetic"}, "notes_on_the_results": {"notes": ["The zone's boundary is listed only where a wave doubles the cell. The softest mode there has 36% of its kinetic energy on Mn, 35% on Pd and 29% on O, and moves the atoms mostly perpendicular to c.", "The displacements are rough, since they rest on long waves that slide layers, chains or molecules past one another.", "The forces are those of its calculated antiferromagnetic order at 0 K."]}, "run_times": {"this_property": ["r²SCAN+U+rVV10 single point, 31 runs (spin-polarised): from 12 s (18 atoms, 144 k-points) to 1.9 min (36 atoms, 72 k-points) on 16 vCPUs (AMD EPYC), summing to 25 min.", "PBEsol+U single point (18 atoms, 48 k-points, spin-polarised): 13 s on 4 vCPUs (AMD EPYC).", "PBEsol+U relaxation, 2 runs (18 atoms, 48 k-points, spin-polarised): 12 s (2 steps) and 21 s (11 steps) on 4 vCPUs (AMD EPYC).", "PBEsol+U relaxation (18 atoms, 256 k-points, spin-polarised, 2 steps): 17 s on 16 vCPUs (AMD EPYC).", "PBEsol+U single point with band energies, 3 runs (18 atoms, 256 k-points, spin-polarised): from 9 s (bands at 30 k-points) to 14 s (bands at 35 k-points) on 16 vCPUs (AMD EPYC), summing to 36 s.", "PBEsol+U DFPT permittivity and Born charges with their ground state (18 atoms, 75 k-points, further k-points of its own for the field's response, spin-polarised): 39 s on 16 vCPUs (AMD EPYC).", "phonopy, phonon spectrum and thermal properties from given force constants (9 atoms): 4 s on 4 vCPUs (AMD EPYC).", "phonopy, phonon density of states from given force constants (9 atoms): 3 s on 4 vCPUs (AMD EPYC).", "phonopy, phonon dispersion from given force constants (9 atoms): 2 s on 4 vCPUs (AMD EPYC).", "Together these used 7.1 vCPU-hours."]}}